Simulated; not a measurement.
{"formula": "DyIrGe", "space_group": "Pnma", "property": "electric field gradients and quadrupole couplings", "method": {"name": "r²SCAN", "program": "our DFT code", "known_error": "These runs use's own PAW data, which differ from the ground state's."}, "notes": ["The gradients are for atoms at rest. Vzz is the tensor's principal value of largest size. A coupling is the size of eQVzz/h, for the isotope's tabulated quadrupole moment Q (Stone, IAEA, INDC(NDS)-0833, 2021).", "Spin–orbit coupling is left out, which can move the gradients at and beside Ir. In our tests it moved some heavy elements' by next to nothing, and Bi's in Bi₂Se₃ by over half.", "In our tests on five metals of lanthanides with 4f in the core, each relaxed in both codes, our DFT code's and VASP's gradients at atoms other than the lanthanide and Pt differed by up to a quarter, and small ones and their asymmetries by more.", "Any hyperfine field from the 4f moments of Dy is left out.", "The remaining notes are on the crystal's structure and ground state.", "Dy is calculated as trivalent, with its 4f electrons held in the core, so their moment and levels are left out. Its PAW file is pslibrary's, regenerated with an added f projector that was set by agreement with VASP.", "The ground state's values with spin–orbit coupling are our DFT code's without it, plus the changes that VASP finds in r²SCAN, since our DFT code can't add it with our PAW files that hold 4f electrons in the core."], "caution": "Some of these results are doubtful; see the notes after them.", "structure": {"cell": {"a": 6.861, "b": 4.289, "c": 7.561}, "sites": [["Dy", "4c", 0.0034, 0.25, 0.1922], ["Ir", "4c", 0.1598, 0.25, 0.5657], ["Ge", "4c", 0.2929, 0.25, 0.8904]], "relaxed_in": "r²SCAN", "starting_structure": "a calculated one from the Materials Project"}, "values": {"sites": {"Dy": {"Vzz_1e21_V_per_m2": null}, "Ir": {"Vzz_1e21_V_per_m2": 14.0, "asymmetry": 0.89, "Vzz_axis": "at 19° to its shortest bond (to Ge)", "isotope": "191Ir", "quadrupole_coupling_size_MHz": 275, "highest_NQR_line_MHz": 155}, "Ge": {"Vzz_1e21_V_per_m2": 4.39, "asymmetry": 0.45, "isotope": "73Ge", "quadrupole_coupling_size_MHz": 20.8, "highest_NQR_line_MHz": 3.41}}}, "ground_state": {"method": "r²SCAN", "program": "our DFT code", "energy_above_hull_meV_per_atom": 0, "magnetic_order_without_4f_moments": "none"}, "notes_on_the_results": {"notes": ["In 10²¹ V/m², Vzz comes out as −7.33 (asymmetry 0.64) at Dy. That isn't given as a value, since the 4f electrons are frozen as a round shell, which leaves out their own gradient.", "By Löwdin's projections in our DFT code, Ir's d orbitals hold 8.06 electrons, and dxy + dx²−y² − (dxz + dyz)/2 − dz² is +0.07, with z along the axis of Vzz. These counts move charge from anions to cations, so they compare only between sites with like neighbours, and to about 0.03 electron. A positive imbalance makes Vzz more positive, but uneven p orbitals, which aren't counted, often outweigh it.", "The gradient at Ir is less sure than the known error says.", "At Ge, a coarser mesh of k-points may change the gradient by up to a quarter, or by 0.04 × 10²¹ V/m² where it is small.", "Where the asymmetry is near 1, Vzz's sign and axis say little."]}, "run_times": {"this_property": ["Our DFT code, r²SCAN single point with electric field gradients (12 atoms, 840 k-points): 2.4 min on 4 vCPUs (Intel Xeon).", "Our DFT code, r²SCAN single point with electric field gradients on a coarser k-mesh as a check (12 atoms, 400 k-points): 85 s on 4 vCPUs (Intel Xeon).", "Our DFT code, r²SCAN single point (12 atoms, 400 k-points): 14 s on 16 vCPUs (AMD EPYC).", "Together these used 19 vCPU-minutes."]}}